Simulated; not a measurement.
{"formula": "BaTiRhP2", "space_group": "I-4m2", "property": "plasma frequency and Fermi velocity", "method": {"name": "r²SCAN", "program": "The DFT code and BoltzTraP2 26.3.1", "known_error": "In our tests on 28 metals, its plasma frequencies missed the measured ones by 13% in the median and were mostly too high, most of all in the magnets Fe and FeSn, at 1.7 and 2.6 times the measured."}, "notes": ["BoltzTraP2 interpolated the bands from 180 irreducible k-points. The sums over the Fermi surface are at 300 K, without spin–orbit coupling. The plasma frequency is Drude's, unscreened. All electrons are taken to have one mean free path λ, which isn't calculated. Correlations that make electrons heavier are left out."], "structure": {"cell": {"a": 3.972, "c": 13.21}, "sites": [["Ba", "2a", 0, 0, 0], ["Ti", "2c", 0, 0.5, 0.25], ["Rh", "2d", 0, 0.5, 0.75], ["P", "4e", 0, 0, 0.3555]], "relaxed_in": "r²SCAN", "starting_structure": "a calculated one from the Alexandria database"}, "values": {"plasma_frequency_eV": 2.79, "rms_fermi_velocity_1e5_m_per_s": 3.95, "resistivity_times_mean_free_path_1e-16_ohm_m2": 25.5, "lowest_plasma_frequency_eV": 1.36, "highest_plasma_frequency_eV": 3.28, "resistivity_times_mean_free_path_along_best_axis_1e-16_ohm_m2": 18.6, "resistivity_times_mean_free_path_along_worst_axis_1e-16_ohm_m2": 101}, "ground_state": {"method": "r²SCAN", "program": "dft", "energy_above_hull_meV_per_atom": 20, "magnetic_order": "none"}, "notes_on_the_results": {"notes": ["The plasma frequency is 3.28 eV in the ab plane and 1.36 along c, with a root mean square of 2.79. On their own k-mesh, these sums have 0.40 states per eV and atom at the Fermi level.", "The resistivity times λ is 18.6 × 10⁻¹⁶ Ω m² in the ab plane and 101 along c, with a harmonic mean of 25.5."]}, "run_times": {"this_property": ["r²SCAN single point with band energies, 3 runs (5 atoms, 400 k-points): from 14 s (bands at 87 k-points) to 21 s (bands at 320 k-points) on 4 vCPUs (AMD EPYC), summing to 56 s.", "BoltzTraP2, band interpolation and Boltzmann transport, 2 runs (5 atoms, 4 bands): 3 s (87 irreducible k-points) and 3 s (180 irreducible k-points) on 4 vCPUs (AMD EPYC).", "Together these used 4.1 vCPU-minutes."]}}